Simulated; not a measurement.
{"formula": "Pr3CBr5", "space_group": "P-1", "property": "vacancy", "of": {"defect": "C vacancy", "charge": 0}, "method": {"name": "r²SCAN+rVV10 supercell, relaxed in a fixed cell", "program": "our DFT code", "known_error": "In 25 pure metals the vacancy's energy was 0.3 eV from the measured one on average and up to 1.1 eV off, and five vacancies other than O's in compounds with a gap were 0.2 to 1.1 eV too low; no alloy or metallic compound was checked, and of magnetic compounds only two oxides, whose O vacancies were 0.3 and 0.9 eV too high."}, "notes": ["It is in a supercell of 72 atoms that repeats every 12.6 Å.", "The 4f electrons of Pr are held in the core, so a vacancy's electrons or holes can't change their number here. If they do in the real crystal, the vacancy takes less energy.", "In the compound the chemical potential of C is at most its element's, and wherever it is lower, the vacancy costs less by as much.", "Only the neutral defect was calculated, though in a crystal with a gap a charged one may cost less.", "The remaining notes are on the crystal's structure and ground state.", "Pr is calculated as trivalent, with its 4f electrons held in the core, so their moment and levels are left out. Its PAW file is pslibrary's, regenerated with an added f projector that was set by agreement with VASP."], "caution": "The crystal's structure or ground state is in some doubt; see the notes after the results.", "values": {"formation_energy_with_its_atom_put_in_its_element_eV": 1.99, "the_same_with_no_atom_moved_eV": 2.95, "element_as": "graphite (space group P6_3/mmc)", "change_of_net_moment_without_4f_moments_muB": 2.0}, "structure": {"cell": {"a": 7.6, "b": 9.065, "c": 9.129, "alpha": 108.37, "beta": 97.8, "gamma": 106.31}, "sites": [["Pr", "2i", 0.0243, 0.2129, 0.4151], ["Pr", "2i", 0.1121, 0.5416, 0.2637], ["Pr", "2i", 0.4003, 0.6598, 0.7061], ["C", "2i", 0.0932, 0.5347, 0.5464], ["Br", "2i", 0.0963, 0.8746, 0.3184], ["Br", "2i", 0.1668, 0.2202, 0.1296], ["Br", "2i", 0.2639, 0.5858, 0.9709], ["Br", "2i", 0.3623, 0.9829, 0.7865], ["Br", "2i", 0.4534, 0.3156, 0.5879]], "relaxed_in": "r²SCAN+rVV10", "starting_structure": "a calculated one from the Materials Project"}, "ground_state": {"method": "r²SCAN+rVV10", "program": "our DFT code", "energy_above_hull_meV_per_atom": 0, "magnetic_order_without_4f_moments": "none"}, "notes_on_the_results": {"notes": ["Relaxing moves the nearest atom, C, by 0.70 Å inwards. The only distance that shortens by 0.4 Å or more, to under 3.6 Å, is C–Pr, from 3.72 to 2.64 Å.", "The crystal's gap in r²SCAN+rVV10 is 0.56 eV, and the vacancy leaves 2.0 empty states about 0.1 eV above the valence band.", "A learned potential (PET-OMat) gave DFT its first guess, and found no other low minimum by pushing the atoms around this vacancy. From the undistorted crystal, DFT reached the same energy.", "The remaining notes are on the crystal's structure and ground state.", "Learned potentials relaxed some other structures of this formula and put them higher, and DFT didn't calculate them, so one may still be lower.", "At its size, the gap in r²SCAN+rVV10 is typically 20 to 40% too narrow, by our tests, and can be under half the real one."]}, "run_times": {"this_property": ["The learned potential PET-OMat, relaxations of a supercell with a vacancy (71 atoms, 1 defect position): 36 s on 16 vCPUs (AMD EPYC).", "Our DFT code, r²SCAN+rVV10 relaxation in a fixed cell, 5 runs (8 k-points): from 66 s (72 atoms, 7 steps) to 2.6 min (71 atoms, spin-polarised, 5 steps) on 16 vCPUs, summing to 9.7 min.", "Our DFT code, r²SCAN+rVV10 single point, 12 runs: from 12 s (18 atoms, 32 k-points) to 4.1 min (71 atoms, 3×3×3 k-mesh, spin-polarised) on 16 vCPUs (AMD EPYC), summing to 25 min.", "Together these used 9.4 vCPU-hours.", "Its runs, timed or not, include those on the perfect crystal, but not any shared ones behind its element's energy."]}}